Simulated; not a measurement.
{"formula": "VSi2", "space_group": "P6_422", "property": "a calculation that gave no result", "of": {"calculation": "a core-hole calculation", "settings": {"element": "Si", "functional": "hse06"}}, "method": {"name": "a core-hole calculation in HSE06, for the crystal as relaxed in r²SCAN", "program": "dft"}, "caution": "The crystal's structure or ground state is in some doubt; see the notes after the results.", "structure": {"cell": {"a": 4.53, "c": 6.325}, "sites": [["V", "3c", 0.5, 0, 0], ["Si", "6i", 0.1626, 0.3252, 0]], "relaxed_in": "r²SCAN", "starting_structure": "a measured one from the Crystallography Open Database"}, "ground_state": {"method": "r²SCAN", "program": "dft", "energy_above_hull_meV_per_atom": 0, "magnetic_order": "ferromagnetic", "kind_of_order_is_decided_in_this_method": false}, "notes_on_the_results": {"notes": ["The supercell needed more memory than a run is given here.", "The remaining notes are on the crystal's structure and ground state.", "The magnetic order is undecided, since the lowest states are too close to rank with confidence. DFT often gives a metal weak moments that the real one lacks, so this one's may not be real."]}, "run_times": {"this_calculation": ["HSE06 single point (9 atoms, 288 k-points, spin-polarised): 5.0 min on 16 vCPUs (AMD EPYC).", "HSE06 ΔSCF core-level binding energy from a ground state and a core-hole run, out of memory (54 atoms, 48 k-points, spin-polarised): 10 s on 32 vCPUs (Intel Xeon).", "Together these used 86 vCPU-minutes."]}}